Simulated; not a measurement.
{"material": "amorphous N₂₉H₂₇C₂₃Si₂₁ at 2.923 g/cm³", "family": "covalent amorphous films", "design": {"base": "Si", "second": "N", "second_percent": 29, "third": "H", "third_percent": 27, "fourth": "C", "fourth_percent": 23, "packing": 105}, "nominal_atomic_percent": {"C": 23.0, "H": 27.0, "N": 29.0, "Si": 21.0}, "method": "Learned potentials (NEPs) cooled 6 melts of about 122 atoms (starting temperature 4000 K) at 8.8 to 35 K/ps, at the design's density. Of several coolings of each, the amorphous one of lowest energy was annealed by the learned potential PET-MAD. The amorphous ones were 6 from NEP89. r²SCAN+rVV10 then relaxed each glass's atoms at 0 K. Springs hindered gas molecules from forming while it was hot, and where there is Si they also hinder any O from bonding to C or H. The density is an input. So fast a quench leaves far more dangling bonds than a real film has, and the composition may really crystallise or unmix. VASP then calculated the cells in r²SCAN+rVV10 at one k-point, without spin. A cell counts as relaxed if no force is over 0.15 eV/Å. A learned potential proposes how the ions follow a strain or a field, and directions in which it slides are pinned. That can leave one cell's modulus a fifth too high. The moduli are Voigt's averages, an upper bound. Neighbours are counted within 0.4 Å of the sum of their covalent radii but not across four-membered rings, and their means are over the atoms other than hydrogen. The mean bond length averages each kind of bond's median, and leaves out bonds to hydrogen. The formation energy is from the elements' crystals and molecules, whose runs had their own cutoff and k-meshes, with no correction. The electrons' responses are plain r²SCAN's. The spectrum is of independent electrons on a finer mesh, with the empty bands raised by HSE06's shift. The index is at 633 nm, from ε∞ in a finite field, with that spectrum's dispersion. A defect's absorption can pull a cell's index below √ε∞.", "check_against_measurements": {"summary": "Against measurements on deposited films, at their measured densities, this method's mean error, and its root-mean-square error in a change, were: Young's modulus 15% high and 31% (9 cases, and 4 with no value); index 31% high and 76% (10 cases, and 7 with no value); dielectric constant κ 4% low and 23% (13 cases, and 1 with no value). Over amorphous materials of all sorts, they were 1% high and 2% for 50 bond lengths, and 1% high and 13% for 53 coordination numbers. The index did no better than predicting no change. No formation energy or thermal conductivity was compared.", "properties": {"Young's modulus": {"bar": "missed, with an error in a change of 31%, against a bar of 22% and 143% for predicting no change", "least_change_taken_as_resolved": "37%"}, "dielectric constant κ": {"bar": "missed, with an error in a change of 23%, against a bar of 15% and 40% for predicting no change", "least_change_taken_as_resolved": "27%"}, "mean bond length": {"bar": "missed, with an error in a change of 2.7% among films, against a bar of 2% and 22% for predicting no change", "least_change_taken_as_resolved": "4%"}, "mean coordination number": {"bar": "missed, with an error in a change of 13% (15% among films), against a bar of 10% and 69% for predicting no change", "least_change_taken_as_resolved": "17%"}}, "failed": {"refractive index": "an error in a change of 76%, against a bar of 3.5% and 18% for predicting no change"}}, "density_g_per_cm3": {"mean": 2.923, "standard_error": 0.0, "cells": 6}, "youngs_modulus_gpa": {"mean": 259.184, "standard_error": 4.236, "cells": 6}, "refractive_index": {"mean": 2.237, "standard_error": 0.073, "cells": 3}, "static_dielectric_constant": {"mean": 7.944, "standard_error": 0.354, "cells": 3}, "mean_coordination": {"mean": 3.549, "standard_error": 0.012, "cells": 6}, "mean_bond_length_angstrom": {"mean": 1.667, "standard_error": 0.004, "cells": 6}, "formation_energy_ev_per_atom": {"mean": -0.392, "standard_error": 0.012, "cells": 6}, "pressure_gpa": {"mean": 17.921, "standard_error": 0.763, "cells": 6}, "reuss_lower_bound_on_youngs_modulus_gpa": 246.724, "neighbours": {"C": {"C": {"number": 2.083, "median_distance_angstrom": 1.489}, "H": {"number": 0.946, "median_distance_angstrom": 1.082}, "N": {"number": 0.262, "median_distance_angstrom": 1.448}, "Si": {"number": 0.369, "median_distance_angstrom": 1.838}}, "H": {"C": {"number": 0.807, "median_distance_angstrom": 1.082}, "N": {"number": 0.188, "median_distance_angstrom": 1.016}}, "N": {"C": {"number": 0.209, "median_distance_angstrom": 1.448}, "H": {"number": 0.175, "median_distance_angstrom": 1.016}, "Si": {"number": 2.654, "median_distance_angstrom": 1.714}}, "Si": {"C": {"number": 0.405, "median_distance_angstrom": 1.838}, "N": {"number": 3.66, "median_distance_angstrom": 1.714}, "Si": {"number": 0.052, "median_distance_angstrom": 2.579}}}, "notes_on_the_results": {"remarks": ["Cell 3 gave no response to a field. Its ε∞ was very uneven or far too large, as a level in the gap can make it, and is left out.", "HSE06's highest filled and lowest empty levels at Γ, which may be a defect's, lie 2.55, 2.54, 0.98, 1.92 eV apart in the cells. It puts the six levels on each side of the gap 0.84 eV further apart, on average, than r²SCAN does.", "The cells' own indices are 2.120, 2.214, 2.370.", "These cells' mean spectrum absorbs at the index's wavelength (α is about 7,000 cm⁻¹), so that figure is the real part."]}, "run_times": ["melt and quenches on learned NEPs in LAMMPS, and an anneal on PET-MAD-S 1.6, 6 runs (121 to 122 atoms): 5,522 to 7,152 s each on 4 vCPUs (AMD EPYC, Intel Xeon).", "r²SCAN+rVV10 relaxation in VASP, 6 runs (121 to 122 atoms): 237 to 1,025 s each on 16 vCPUs (AMD EPYC, Intel Xeon).", "r²SCAN response to a field in VASP, 4 runs (121 to 122 atoms): 330 to 872 s each on 16 vCPUs (AMD EPYC, Intel Xeon).", "r²SCAN+rVV10 force constants in VASP, 4 runs (121 to 122 atoms): 403 to 1,069 s each on 16 vCPUs (AMD EPYC, Intel Xeon).", "r²SCAN+rVV10 elastic constants in VASP, 6 runs (121 to 122 atoms): 514 to 861 s each on 16 vCPUs (AMD EPYC, Intel Xeon).", "HSE06 levels in VASP, 4 runs (121 to 122 atoms): 68 to 99 s each on 16 vCPUs (AMD EPYC, Intel Xeon).", "r²SCAN optical spectrum in VASP, 4 runs (121 to 122 atoms): 253 to 351 s each on 16 vCPUs (AMD EPYC, Intel Xeon)."]}